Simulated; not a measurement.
{"formula": "BaAlGeF", "space_group": "P4/nmm", "property": "core-level binding energy in X-ray photoemission", "of": {"line": "F 1s"}, "method": {"name": "HSE06 without the valence electrons' spin–orbit coupling, with a core electron lifted to the Fermi level on one atom in a supercell of 64 atoms, and the valence electrons relaxed (ΔSCF)", "program": "dft", "known_error": "In our tests without moments, this calculation in HSE06 missed 25 measured lines of B to Ti by 0.45 eV on average, mostly on the low side."}, "notes": ["The energies are the calculation's own, with no measured line to set their scale. In the supercell, the DFT code's search for a lower state of the electrons was off. Satellites, vibrations and surfaces are left out."], "caution": "The crystal's structure or ground state is in some doubt; see the notes after the results.", "values": {"binding_energy_from_the_fermi_level_eV": 683.73, "counted_from": "the Fermi level"}, "structure": {"origin_choice": 2, "cell": {"a": 4.227, "c": 9.894}, "sites": [["Ba", "2c", 0.25, 0.25, 0.3418], ["Al", "2a", 0.75, 0.25, 0], ["Ge", "2c", 0.25, 0.25, 0.8452], ["F", "2b", 0.75, 0.25, 0.5]], "relaxed_in": "r²SCAN", "starting_structure": "a calculated one from the Materials Project"}, "ground_state": {"method": "r²SCAN", "program": "dft", "energy_above_hull_meV_per_atom": 0, "magnetic_order": "none"}, "notes_on_the_results": {"notes": ["The same calculation in plain r²SCAN gives 684.79 eV. Part of that difference is the core's own, and alike in all of the element's crystals.", "The energies include −0.06 eV, by which a finer search of the k-points moves their zero in the ground state's own functional.", "The remaining notes are on the crystal's structure and ground state.", "The ground state's bands, in r²SCAN, touch or overlap only slightly, and that functional can close a real gap."]}, "run_times": {"this_property": ["HSE06 single point (8 atoms, 128 k-points): 24 s on 16 vCPUs (AMD EPYC).", "HSE06 ΔSCF core-level binding energy from a ground state and a spin-polarised core-hole run (64 atoms, 16 k-points): 39 min on 32 vCPUs (Intel Xeon).", "r²SCAN single point (8 atoms, 128 k-points): 10 s on 4 vCPUs (AMD EPYC).", "r²SCAN ΔSCF core-level binding energy from a ground state and a spin-polarised core-hole run (64 atoms, 16 k-points): 2.6 min on 16 vCPUs (AMD EPYC).", "Together these used 22 vCPU-hours."]}}